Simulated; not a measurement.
{"formula": "Sr2AgIn7", "space_group": "P-4m2", "property": "orbital make-up of the electronic states", "method": {"name": "r²SCAN, with Löwdin's projections of the states", "program": "our DFT code", "known_error": "In our tests on 61 crystals, our DFT code and VASP agreed within 0.05 eV on a centre and 1 point on a share nine times in ten, but another choice of orbitals often changes a share by 10 to 60% of itself, and typically moves a centre by 0.1 eV, or by 0.3 for an early metal's d and 0.7 for a metal's p."}, "notes": ["Our DFT code projects the states on free atoms' orbitals, made orthogonal by Löwdin's method, and our own script averages over energy, so counts and shares are approximate.", "A shell's centre is the mean energy of the middle 80% of its filled states, over all its element's atoms, and its marks are the means around their 10% and 90% points. Its count includes its share of the bonds, so a formally empty shell has one too.", "Energies are from the Fermi level, and states are counted down to −12 eV, or −17 for In 5s and In 5p. A shell may have gaps between its marks, so its centre is a mean and needn't be a level. Weight in a distant band can pull a mark far out, and the centre too.", "Densities of states are of both spins, and are converged to about 5%, except beside narrow peaks and in dips. Those at the Fermi level are averaged over about 0.1 eV, so beside a steep edge they take in its tail.", "The rest of the states lies in shells that aren't named, such as most elements' outer s, or in no orbital, as between the atoms. Most metals' empty p shells aren't projected on, so their neighbours' counts and shares take in part of that weight.", "The empty d shell of Sr is projected on for the shares, and not for the counts.", "The d shell of Sr is wide enough to take in part of the neighbours' states, so its weight at the Fermi level can be too high.", "These states are calculated without spin–orbit coupling, which would split In 5p."], "structure": {"cell": {"a": 4.745, "c": 12.399}, "sites": [["Sr", "2g", 0, 0.5, 0.2394], ["Ag", "1a", 0, 0, 0], ["In", "1b", 0.5, 0.5, 0], ["In", "1c", 0.5, 0.5, 0.5], ["In", "1d", 0, 0, 0.5], ["In", "2g", 0, 0.5, 0.6429], ["In", "2g", 0, 0.5, 0.8694]], "relaxed_in": "r²SCAN", "starting_structure": "a calculated one from the Alexandria database"}, "values": {"filled_shells": {"Ag 4d": {"electrons_per_atom": 9.8, "centre_eV": -4.91, "lower_mark_eV": -5.5, "upper_mark_eV": -4.2}, "In 5s": {"electrons_per_atom": 1.1, "centre_eV": -5.9, "lower_mark_eV": -8.6, "upper_mark_eV": -2.1}, "In 5p": {"electrons_per_atom": 2.4, "centre_eV": -2.87, "lower_mark_eV": -7.0, "upper_mark_eV": -0.6}}, "states_at_the_fermi_level_per_eV_per_atom": 0.25, "mean_states_per_eV_per_atom_in_ranges_from_the_fermi_level": {"−1.5 to 0 eV": 0.41, "−0.3 to 0 eV": 0.29, "0 to 0.3 eV": 0.25, "0 to 1.5 eV": 0.38}, "shares_at_the_fermi_level_percent": {"In 5p": 61, "Sr 4d": 20, "In 5s": 12, "Ag 4d": 2, "the rest": 6}, "states_at_the_fermi_level_per_eV_per_atom_of_its_element": {"Sr 4d": 0.25, "Ag 4d": 0.044, "In 5s": 0.041, "In 5p": 0.22}}, "ground_state": {"method": "r²SCAN", "program": "our DFT code", "energy_above_hull_meV_per_atom": 9, "magnetic_order": "none"}, "notes_on_the_results": {"notes": ["Within 1.5 eV of the Fermi level the density of states, per eV and atom and averaged over about 0.1 eV, is highest (0.64) at +1.10 eV. Within 1.5 eV of the Fermi level it is lowest (0.22) at +0.75 eV."]}, "run_times": {"this_property": ["Our DFT code, r²SCAN single point with density of states, 2 runs (10 atoms, 192 k-points, 1,176-point k-mesh for the density of states): 31 to 41 s each on 16 vCPUs (AMD EPYC).", "Of these, the runs added for the analysis of the shells (methods run: r²SCAN) used 8.3 vCPU-minutes.", "Of these, the runs added for the analysis of the Fermi level (methods run: r²SCAN) used 11 vCPU-minutes.", "A calculation may also rest on runs that weren't added for it."]}}